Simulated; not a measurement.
{"formula": "Os2Si3", "space_group": "Pbcn", "property": "relaxed structure and ground state", "method": {"name": "B3LYP", "program": "dft", "in_general": "The crystal is relaxed with density functional theory in a plane-wave PAW code, using B3LYP, a hybrid functional that was fitted to molecules, with a fifth of exact exchange, with spin. DFT starts from a learned potential's guess (PET-MAD or PET-OMat) where that lies near the starting structure, and from the starting structure too where the guess goes far. A few collinear magnetic orders are tried wherever a moment survives, and the relaxation keeps the starting symmetry unless such an order lowers it. All this is at 0 K, for perfectly ordered crystals, without zero-point energy, spin–orbit coupling, a Hubbard U or long-range dispersion forces. Here r²SCAN relaxes each crystal first and searches its magnetic orders. B3LYP then relaxes it again on a coarser k-mesh, and its energy is corrected to the usual mesh by the change that r²SCAN shows between the two. In HSE06, where we tested it, that leaves an error of about 2 meV per atom in an insulator, and up to 20 in a metal. Where both functionals give a crystal no moments and a gap of over 0.15 eV, and r²SCAN shows that the coarser mesh displaces its structure, that is corrected in the same way."}, "structure": {"cell": {"a": 11.306, "b": 9.014, "c": 5.651}, "sites": [["Os", "4c", 0, 0.036, 0.25], ["Os", "4c", 0, 0.5765, 0.25], ["Os", "8d", 0.244, 0.1872, 0.2415], ["Si", "8d", 0.0745, 0.2051, 0.9448], ["Si", "8d", 0.1297, 0.3929, 0.4008], ["Si", "8d", 0.1812, 0.0641, 0.594]], "relaxed_in": "B3LYP", "starting_structure": "a calculated one from the Materials Project", "before_relaxation": {"space_group": "Pbcn", "cell": {"a": 11.195, "b": 8.966, "c": 5.598}, "sites": [["Os", "4c", 0, 0.0371, 0.25], ["Os", "4c", 0, 0.577, 0.25], ["Os", "8d", 0.2448, 0.1872, 0.2374], ["Si", "8d", 0.0745, 0.2043, 0.9418], ["Si", "8d", 0.1312, 0.3951, 0.397], ["Si", "8d", 0.1809, 0.0633, 0.5894]]}}, "values": {"volume_Å3_per_atom": 14.4, "density_g_per_cm3": 10.72, "formation_energy_eV_per_atom": -0.392, "band_gap_eV": 1.82, "least_direct_gap_eV": 1.82, "magnetic_order": "none"}, "notes_on_the_results": {"notes": ["Relaxed Os₂Si₃: space group Pbcn, 40 atoms in the primitive cell, 14.40 Å³ per atom, 10.72 g/cm³", "Neighbours: Os1 has 8 Si at 2.41 to 2.84 Å and 4 Os (2 at 2.90 and 2 at 3.08 Å). Os2 has 6 Si (2 at 2.37, 2 at 2.41 and 2 at 2.47 Å) and 4 Os (2 at 3.06 and 2 at 3.14 Å). Os3 has 7 Si at 2.39 to 2.55 Å and 4 Os (2 at 3.05, 1 at 3.06 and 1 at 3.08 Å). Si1 has 5 Os at 2.41 to 2.58 Å and 3 Si (1 at 2.65, 1 at 2.77 and 1 at 2.84 Å). Si2 has 4 Os at 2.37 to 2.50 Å and 2 Si at 2.78 and 2.85 Å. Si3 has 5 Os at 2.39 to 2.84 Å and 4 Si at 2.65 to 2.85 Å.", "Formation energy: −0.392 eV per atom, from hcp Os (space group P6_3/mmc) and Si (space group Fd-3m).", "Magnetism: no moments. No lower state with moments came from a search in r²SCAN, or from a start with high spins in B3LYP.", "r²SCAN had relaxed the crystal to 14.02 Å³ per atom.", "Band gap (B3LYP): 1.82 eV, direct, at Γ. On this structure r²SCAN's gap is 0.96 eV, and direct."]}, "run_times": {"this_calculation": ["The learned potential PET-MAD, first guess at the structure, which DFT may not use (40 atoms): 28 s on 4 vCPUs (AMD EPYC).", "r²SCAN single point, 2 runs (40 atoms): 22 s (8 k-points) and 2.0 min (16 k-points, spin-polarised) on 4 vCPUs (Intel Xeon).", "r²SCAN single point, 3 runs (40 atoms): from 17 s (90 k-points) to 21 s (64 k-points) on 16 vCPUs (AMD EPYC), summing to 59 s.", "r²SCAN relaxation, 2 runs (40 atoms): 12 s (32 k-points, 2 steps) and 15 s (16 k-points, 6 steps) on 16 vCPUs (AMD EPYC).", "B3LYP single point, 2 runs (40 atoms, 8 k-points): 32 s and 60 s (spin-polarised) on 16 vCPUs (AMD EPYC).", "B3LYP single point (40 atoms, 45 k-points): 46 s on 32 vCPUs (AMD EPYC).", "B3LYP single point (40 atoms, 8 k-points, spin-polarised): 5.4 min on 16 vCPUs (AMD EPYC).", "B3LYP relaxation (40 atoms, 8 k-points, 6 steps): 88 s on 16 vCPUs (AMD EPYC).", "r²SCAN single point with band energies, 3 runs (40 atoms, 54 k-points): from 13 s (bands at 9 k-points) to 31 s (bands at 69 k-points) on 16 vCPUs (AMD EPYC), summing to 61 s.", "B3LYP single point with band energies (40 atoms, 45 k-points, bands at 3 k-points): 61 s on 32 vCPUs (AMD EPYC).", "Together these used 4.0 vCPU-hours."]}}